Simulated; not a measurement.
{"conductor": "Cu (fcc)", "boundary": "Σ13 (320)[001] symmetric tilt boundary", "disorientation_deg": 22.6, "guest": "Ti", "series": ["The resistance that guests add to the Σ13 (320)[001] symmetric tilt boundary of Cu (fcc)", "The resistance that Ti adds to conductors' grain boundaries"], "method": "Landauer transmission at zero bias between two semi-infinite perfect crystals, from plane-wave PAW DFT in our DFT code, in r²SCAN, PBEsol and LAK (the meta-GGA of Lebeda, Aschebrock and Kümmel), all on one structure. The junction's potential comes from a slab of 98 atoms, with about 15 Å or more of each crystal, k-points that span 38 Å or more, a Gaussian smearing of 0.1 eV and no search for lower electronic states. Each crystal's potential comes from a bulk run of its own. The plane waves fade out smoothly around 450 eV in r²SCAN, 360 eV in PBEsol and 570 eV in LAK. The conductance per area, G, is averaged over the electrons' energies at 300 K, with the atoms at rest, and is summed over 743 inequivalent k-points in r²SCAN, which the program refined. With G₁ and G₂ the perfect crystals' ballistic conductances, the specific resistance is 1/G − (1/G₁ + 1/G₂)/2, a formula that takes the arriving electrons' directions to be randomised. 1 fΩ m² is 10⁻¹⁵ Ω m². Those sizes and methods are of the cell with 4.34 guests per nm². The clean boundary has the same cutoffs, in its own repeat.", "structure_found_by": "The clean boundary is flat, ordered and at 0 K. 3,648 trials on interatomic potentials, ranked by the learned potential PET-MAD, proposed its forms. r²SCAN relaxed the best in a periodic bicrystal, whose boundaries are about 13 Å apart, and this is the lowest that ended soundly, or the simplest that ties with it. It was then set between two perfect crystals at r²SCAN's lattice, which were held at the offset of that bicrystal's grains, and r²SCAN relaxed the 19 Å between them again, in a slab with about 7 Å or more of each. At 1.45 guests per nm², a learned potential proposed the guest's sites, r²SCAN relaxed 7 of them, and the lowest sound one was taken. Each denser cell starts from that site in a smaller repeat, with no new search, so it needn't be the lowest form at its coverage, and whether it would form wasn't calculated. Every cell was relaxed as a bicrystal with guests at one of its two boundaries, whose grains could part and slide, and then between perfect crystals as the clean one was. The guests are an ordered array, and not a random one. The dilute guest had no moment over 0.1 μB, so no cell has spin.", "tests": "On 15 ordered grain boundaries in 11 conductors, 25 Å of each crystal in the slab changed the resistance by at most 0.5%. Relaxing a region about 10 Å thicker around each of those boundaries changed its resistance by at most 2%. As a second code, SIESTA with TBtrans repeated 200 of our smaller ordered boundaries in PBEsol, on the same structures and by the same formula. Of those, 95 had a guest, and 183 were drawn at random. It gave no result on 2 more. Our DFT code's whole resistance differed from SIESTA's by a median 1.3%, and by at most 20%. In seven null tests, in which the guest was the host's own atom in a shaken supercell, the resistance came within 1.5% of the clean boundary's, and our margin for a real change is twice that. Without the refined run, what the guests add in the main method moved by a median 0.2% of the clean boundary's resistance, and by at most 3%, in 51 cells of 19 cases. A null test at copper's coherent twin was then 3.6% off, so without that run the margin is 7% at a boundary that reflects under a tenth.", "lab_check": "We found no usable measurement of what a known amount of an impurity adds to a boundary's resistance. On elemental metals' clean boundaries this method missed its lab check, as in earlier studies, since real polycrystals resisted up to several times as much.", "the_dilute_site": {"about": "In r²SCAN, PBEsol and RPBE, on r²SCAN's structures, scaled to each method's lattice, at a fixed length and at 0 K. A negative energy favours the boundary over the guest's lowest site in the bulk. In 20 tests, twice the area moved such an energy by about 0.04 eV on average (3 to 6% of the mean size), and by 0.2 eV at most. The lab check above isn't of these energies.", "sort": "in place of Cu", "distance_from_the_boundary's_plane_A": 0.0, "segregation_energy_eV": {"r²SCAN": -0.57, "PBEsol": -0.57, "RPBE": -0.45}}, "by_coverage": [{"guests_per_nm2": 1.45, "guests'_spacing_along_their_rows_and_between_those_A": [8.4, 8.2], "doubts": ["Some of these results are doubtful; see the notes after them."], "results": {"r²SCAN": {"specific_resistance_fOhm_m2": 0.344, "conductance_per_fOhm_m2": 0.8324, "perfect_crystal's_ballistic_conductance_per_fOhm_m2": 1.17, "percent_of_channels_reflected": 28.6, "program's_estimate_of_the_k_sum's_error_in_the_conductance_percent": 0.8}, "PBEsol": {"specific_resistance_fOhm_m2": 0.348, "conductance_per_fOhm_m2": 0.8305, "perfect_crystal's_ballistic_conductance_per_fOhm_m2": 1.17, "percent_of_channels_reflected": 28.9, "program's_estimate_of_the_k_sum's_error_in_the_conductance_percent": 0.8}, "LAK": {"specific_resistance_fOhm_m2": 0.344, "conductance_per_fOhm_m2": 0.8303, "perfect_crystal's_ballistic_conductance_per_fOhm_m2": 1.16, "percent_of_channels_reflected": 28.6, "program's_estimate_of_the_k_sum's_error_in_the_conductance_percent": 0.9}}, "clean_boundary's_specific_resistance_fOhm_m2": {"r²SCAN": 0.117, "PBEsol": 0.116, "LAK": 0.12}, "added_resistance_fOhm_m2": {"r²SCAN": 0.227, "PBEsol": 0.232, "LAK": 0.224}, "added_as_percent_of_the_clean": {"r²SCAN": 193, "PBEsol": 200, "LAK": 187}, "agreement": "All 3 methods with a value have it raise the resistance, by 187% to 200%.", "in_r²SCAN": {"guest's_neighbours_within_1.25_times_its_shortest_bonds_A": {"Cu": [2.68, 2.68, 2.68, 2.68, 2.69, 2.7, 2.72, 2.73, 2.73, 2.73, 2.73, 2.82, 2.82]}, "widening_over_the_clean_boundary_A": 0.06, "grains'_slide_from_the_start_A": 0.0, "largest_change_in_a_distance_under_3.5_A_from_the_start_A": 0.04, "guest's_Bader_charge_e": 1.43}, "notes_on_the_results": {"doubts": ["In r²SCAN and PBEsol and LAK this cell or the clean one lacks the second, refined self-consistent run, so their difference is less sure."]}}, {"guests_per_nm2": 4.34, "guests'_spacing_along_their_rows_and_between_those_A": [3.6, 6.4], "doubts": ["Some of these results are doubtful; see the notes after them."], "results": {"r²SCAN": {"specific_resistance_fOhm_m2": 0.674, "conductance_per_fOhm_m2": 0.6526, "perfect_crystal's_ballistic_conductance_per_fOhm_m2": 1.17, "percent_of_channels_reflected": 44.0, "program's_estimate_of_the_k_sum's_error_in_the_conductance_percent": 0.7}, "PBEsol": {"specific_resistance_fOhm_m2": 0.689, "conductance_per_fOhm_m2": 0.6472, "perfect_crystal's_ballistic_conductance_per_fOhm_m2": 1.17, "percent_of_channels_reflected": 44.6, "program's_estimate_of_the_k_sum's_error_in_the_conductance_percent": 0.7}, "LAK": {"specific_resistance_fOhm_m2": 0.67, "conductance_per_fOhm_m2": 0.6535, "perfect_crystal's_ballistic_conductance_per_fOhm_m2": 1.16, "percent_of_channels_reflected": 43.8, "program's_estimate_of_the_k_sum's_error_in_the_conductance_percent": 0.7}}, "clean_boundary's_specific_resistance_fOhm_m2": {"r²SCAN": 0.117, "PBEsol": 0.116, "LAK": 0.12}, "added_resistance_fOhm_m2": {"r²SCAN": 0.557, "PBEsol": 0.574, "LAK": 0.55}, "added_as_percent_of_the_clean": {"r²SCAN": 475, "PBEsol": 495, "LAK": 457}, "agreement": "All 3 methods with a value have it raise the resistance, by 457% to 495%.", "in_r²SCAN": {"guest's_neighbours_within_1.25_times_its_shortest_bonds_A": {"Cu": [2.68, 2.68, 2.68, 2.68, 2.69, 2.69, 2.71, 2.76, 2.76, 2.76, 2.76, 2.87, 2.87]}, "widening_over_the_clean_boundary_A": 0.13, "grains'_slide_from_the_start_A": 0.01, "largest_change_in_a_distance_under_3.5_A_from_the_start_A": 0.09, "guest's_Bader_charge_e": 1.44}, "notes_on_the_results": {"doubts": ["In r²SCAN and PBEsol and LAK this cell or the clean one lacks the second, refined self-consistent run, so their difference is less sure."]}}], "the_boundary": {"about": "In r²SCAN, for the clean boundary in the periodic bicrystal. A bond joins atoms within 3.05 Å. An atom is disturbed if its neighbours lie, as a root mean square, over a tenth of the shortest bond from their places in either grain.", "lattice_constants_A": [3.576, 3.576, 3.576], "energy_J_m2": 0.842, "excess_volume_A3_per_A2": 0.23, "repeat's_area_A2": 23.0, "the_boundary's_plane_is": "a mirror", "disturbed_atoms_per_nm2": 34.7, "net_bonds_missing_per_nm2": 13.0, "shortest_distances_A": {"bicrystal": {"Cu–Cu": 2.27}, "bulk": {"Cu–Cu": 2.53}}}, "structure_at_4.34_guests_per_nm2": {"guest's_place_among_the_atoms_between_counted_from_0": 19, "repeat_in_the_plane_A": [[3.5757, 0.0, 0.0], [1.7878, 6.4461, 0.0]], "lower_crystal": {"fills_the_heights_below_A": 3.123, "vectors_A": [[-3.5757, 0.0, 0.0], [-1.7878, -6.4461, 0.0], [0.0, 2.4793, 0.4959]], "atoms_A": [["Cu", 0.0, -0.007, 6.346]]}, "atoms_between_A": [["Cu", 1.788, 4.456, 3.373], ["Cu", 3.576, 0.485, 3.87], ["Cu", 3.576, 2.969, 4.36], ["Cu", 3.576, 5.445, 4.87], ["Cu", 1.788, 1.479, 5.348], ["Cu", 1.788, 3.959, 5.856], ["Cu", 0.0, -0.018, 6.359], ["Cu", 3.576, 2.479, 6.831], ["Cu", 3.576, 4.942, 7.374], ["Cu", 1.788, 0.976, 7.814], ["Cu", 1.788, 3.474, 8.351], ["Cu", 1.788, 5.917, 8.864], ["Cu", 3.576, 1.993, 9.254], ["Cu", 3.576, 4.439, 9.939], ["Cu", 1.788, 0.478, 10.259], ["Cu", 1.788, 2.986, 10.881], ["Cu", 1.788, 5.428, 11.443], ["Cu", 3.576, 1.499, 11.603], ["Cu", 1.788, 0.195, 12.76], ["Ti", 3.576, 3.929, 12.76], ["Cu", 3.576, 1.499, 13.918], ["Cu", 1.788, 5.428, 14.078], ["Cu", 1.788, 2.986, 14.64], ["Cu", 1.788, 0.478, 15.261], ["Cu", 3.576, 4.439, 15.582], ["Cu", 3.576, 1.993, 16.267], ["Cu", 1.788, 5.917, 16.657], ["Cu", 1.788, 3.474, 17.17], ["Cu", 1.788, 0.976, 17.707], ["Cu", 3.576, 4.942, 18.147], ["Cu", 3.576, 2.479, 18.69], ["Cu", 0.001, -0.018, 19.162], ["Cu", 1.788, 3.959, 19.665], ["Cu", 1.788, 1.479, 20.172], ["Cu", 3.576, 5.445, 20.651], ["Cu", 3.576, 2.969, 21.161], ["Cu", 3.576, 0.485, 21.651], ["Cu", 1.788, 4.456, 22.148]], "upper_crystal": {"fills_the_heights_above_A": 22.398, "vectors_A": [[3.5757, 0.0, 0.0], [1.7878, 6.4461, 0.0], [0.0, -2.4793, 0.4959]], "atoms_A": [["Cu", 0.001, -0.007, 19.175]]}}, "run_times": ["r²SCAN relaxation between two leads, in our DFT code (66 atoms): 12 s on one H200.", "r²SCAN relaxation of a bicrystal and its third vector, in our DFT code (150 atoms): 15 s on one H100.", "r²SCAN relaxation of a bicrystal and its third vector, in our DFT code (150 atoms): 89 s on 32 vCPUs (AMD EPYC 9755).", "r²SCAN relaxation between two leads, in our DFT code, 2 runs (66 to 198 atoms): 27 s each on one H100.", "r²SCAN transmission in our DFT code, 3 runs (98 to 294 atoms): 50 to 283 s each on one H100.", "PBEsol transmission in our DFT code, 3 runs (98 to 294 atoms): 50 to 288 s each on one H100.", "LAK transmission in our DFT code, 2 runs (98 to 294 atoms): 77 to 585 s each on one H100.", "LAK transmission in our DFT code (98 atoms): 562 s on 32 vCPUs (AMD EPYC).", "r²SCAN relaxation of a bicrystal and its third vector, in our DFT code, 2 runs (50 atoms): 28 to 159 s each on 16 vCPUs (Intel Xeon)."]}